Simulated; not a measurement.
{"formula": "AgCuAl2Te4", "space_group": "I-4", "property": "point defect", "of": {"defect": "Al on Cu's site"}, "method": {"name": "r²SCAN+rVV10 supercell at one k-point, searched from several starting structures in PBEsol, corrected for its size, and set against HSE06's band edges", "program": "VASP 6.6.1, with our DFT code for the band edges and the permittivity, and pydefect 0.10.1 for the correction", "known_error": "This sort of defect wasn't checked systematically, but donors' levels deeper than 0.1 eV were 0.4 eV from measured ones on average, and anion vacancies' 0.6 eV; formation energies were 0.5 eV off for Schottky and Frenkel pairs, nearly all in halides, and a like calculation of neutral oxygen vacancies was 0.8 eV off."}, "notes": ["Charges from +2 to −4 were calculated, in a supercell of 48 atoms whose images lie 11.5 Å apart. There, at one mean-value k-point, away from Γ, VASP relaxed 29 defect structures with PBEsol, and then, with r²SCAN+rVV10, the best at each charge that the defect held. A relaxation stops, often at its first step in the second functional, once it is predicted to gain under 4 meV more in the first or 8 meV in the second, and that gain is counted. One that runs out of steps may have up to 50 meV left. The size correction (after Kumagai and Oba) uses a static permittivity of 9.7 to 9.9 by axis.", "The remaining notes are on the crystal's structure and ground state.", "r²SCAN+rVV10 puts Cu's and Ag's filled d levels too high, so such a compound's gap is typically 0.6 to 1.1 eV too narrow, and can close.", "With spin–orbit coupling a gap in r²SCAN+rVV10 is usually too narrow, so it needn't be nearer the real one than the gap without."], "caution": "Some of these results are doubtful; see the notes after them.", "structure": {"cell": {"a": 6.16, "c": 12.05}, "sites": [["Ag", "2a", 0, 0, 0], ["Cu", "2c", 0, 0.5, 0.25], ["Al", "2b", 0, 0, 0.5], ["Al", "2d", 0, 0.5, 0.75], ["Te", "8g", 0.2372, 0.2445, 0.3692]], "relaxed_in": "r²SCAN+rVV10", "starting_structure": "a calculated one from the Open Quantum Materials Database"}, "values": {"host_band_gap_eV": 2.12, "stable_charges": [2, 0, -2], "transition_levels": [{"charges": "+2/0", "above_valence_band_eV": 1.16, "below_conduction_band_eV": 0.96}, {"charges": "0/-2", "above_valence_band_eV": 2.07, "below_conduction_band_eV": 0.05}], "formation_energy_with_fermi_level_at_valence_band_top_eV": {"+2": -0.31, "0": 2.01, "-1": 4.29, "-2": 6.16, "-3": 8.6, "-4": 11.09}, "formation_energy_with_fermi_level_in_mid_gap_eV": 1.81, "growth_for_these_energies": {"favours_the_defect": "most", "chemical_potentials_from_elements_at_0_K_eV": {"Al": -0.65, "Cu": -0.05}, "in_equilibrium_with": ["the phases into which the crystal would decompose, in its place", "solid AgAlTe₂ from the Materials Project", "solid Cu₃Al from the Materials Project", "solid CuAl₅Te₈ (structure by analogy)"]}, "opposite_growth": {"chemical_potentials_from_elements_at_0_K_eV": {"Al": -1.42, "Cu": -0.1}, "in_equilibrium_with": ["the phases into which the crystal would decompose, in its place", "solid AgAlTe₂ from the Materials Project", "solid CuTe from the Materials Project"], "adds_to_formation_energy_eV": 0.71}}, "ground_state": {"method": "r²SCAN+rVV10", "program": "our DFT code", "energy_above_hull_meV_per_atom": 7, "magnetic_order": "none"}, "notes_on_the_results": {"notes": ["Aligned by the mean electrostatic potential, HSE06's valence-band top lies 0.43 eV below r²SCAN+rVV10's, and its conduction-band bottom 0.10 eV above r²SCAN+rVV10's, whose gap is 1.60 eV with the supercell's settings. These values leave out spin–orbit coupling, which narrows the ground state's gap by 0.14 eV. Unless it is said below, a deep level stays put while those edges move, so its depth changes by that edge's shift.", "The level (+2/0) takes more than one electron at once (negative U), and there the charge +1 lies 0.11 eV higher with its electron self-trapped (and its self-interaction taken out). The level (0/−2) takes more than one electron at once (negative U), and there the charge −1 lies 0.20 eV higher.", "At a charge of +2, it has 4 Te at 2.65 Å, where Cu had 4 Te at 2.58 Å. At a charge of 0, it has 1 Ag at 2.75 Å, 3 Te at 2.84 to 2.93 Å and 2 Al at 2.87 to 2.97 Å, where Cu had 4 Te at 2.58 Å (of which 1 Te is now 4.55 Å away), and lies 2.1 Å off the site. At a charge of −2, it has 1 Ag at 2.45 Å and 3 Te at 2.65 to 2.80 Å, where Cu had 4 Te at 2.58 Å (of which 1 Te is now 3.17 Å away), and lies 1.0 Å off the site, and one Ag atom has moved 1.6 Å towards the defect's site.", "At a charge of −4 it or the atoms near it can rearrange, but the best such structure that was found misses being stable by 0.69 eV where it comes nearest: it has 1 Al at 2.50 Å and 3 Te at 2.54 to 2.69 Å, where Cu had 4 Te at 2.58 Å (of which 1 Te is now 3.76 Å away), and lies 1.2 Å off the site, and one Te atom has moved 1.3 Å towards the defect's site.", "These energies put the crystal 7 meV per atom above its competing phases of other formulas, which is within the functional's error, so it is taken as level with them, which narrows the chemical potentials' range or fixes them.", "The following capture's numbers are only for information, and aren't settled, since one of its two states is never stable. At a charge of +1 the defect can capture a hole from the valence-band top, which frees 1.27 eV. The atoms then move, by 4.9 amu^½ Å in mass-weighted distance, and give 0.42 eV to phonons, so the emission peaks at 0.84 eV. Of that relaxation, 0.04 eV is the correction for the cell's size, mostly for the ions' polarisation beyond it. The motion and its forces are only those within the cell. By the forces that set off that motion, the phonons' mean energy is 21 meV, and so the Huang–Rhys factor is 20. That makes the band 0.22 eV wide at half its height in the cold, and 0.36 eV at 300 K. The two states' parabolas cross 0.42 eV up, which is the classical barrier to capture without light. Any error in HSE06's gap passes into these energies. This capture is at the level (+2/+1), 1.27 eV above the valence-band top and 0.85 eV below the conduction-band bottom. That isn't among the levels above, since the state at a charge of +1 misses being stable by 0.11 eV where it comes nearest. In that state the electron traps itself. 29% of its orbital is on one Al, with 44% in all on four Te nearby. The Al's 4 bonds to Te, of 2.65 Å, lengthen by between 0.11 and 0.15 Å.", "At a charge of −4 at least one starting structure didn't settle, or rearranged the whole cell, and is left out. That near the conduction-band bottom, and at so high a charge, (0/−2) may not lie in the gap at all, given the error of the correction for the cell's size.", "With the Fermi level at the valence-band top, the formation energy is 0.96 eV at a charge of +1. By these runs that charge is never stable.", "With the Fermi level less than 0.15 eV above the valence-band top its energy is below zero, so it would form until it had pushed the Fermi level back.", "At a charge of −3, where it isn't stable, the last carriers may be the band's own, which only so small a cell holds near the defect. The size correction reaches 1.6 eV, so the energy at a charge of −4 is less sure. The level (0/−2) lies inside r²SCAN's own conduction band, and would leave the gap if it moved with that edge to HSE06's. At a charge of 0 it has moved so far that it is really an interstitial beside a vacancy. This Al has its usual valence at a charge of +2, so at −2 the last electrons may be trapped on the host's atoms beside it. Only the nearest neighbours are listed, so longer bonds may be left out."]}, "run_times": {"this_property": ["Our DFT code, r²SCAN single point, 2 runs (8 atoms): 10 s (36 k-points) and 19 s (200 k-points) on 4 vCPUs (AMD EPYC).", "Our DFT code, r²SCAN single point with band energies, 3 runs (8 atoms): from 14 s (36 k-points, bands at 18 k-points) to 20 s (36 k-points, bands at 62 k-points) on 4 vCPUs (AMD EPYC), summing to 48 s.", "Our DFT code, HSE06 single point with band energies (8 atoms, 4×4×4 k-mesh, bands at 2 k-points): 80 s on 16 vCPUs (AMD EPYC).", "Our DFT code, r²SCAN DFPT Γ-point phonons, permittivity and Born charges with their ground state (8 atoms, 75 k-points, 6×6×6 k-mesh for the density and further k-points of its own for the field's response): 62 s on 16 vCPUs (AMD EPYC).", "pydefect, finite-size charge corrections, 33 runs: 1 to 3 s each on 4 vCPUs (AMD EPYC), summing to 71 s.", "Its runs, timed or not, include those on the perfect crystal, and any on an element, but not those behind its hull of competing phases."]}}